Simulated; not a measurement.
{"formula": "ScZr3F15", "space_group": "R-3c", "property": "electronic permittivity and Born charges", "method": {"name": "HSE06 perturbation theory, with the ions held, on the structure from r²SCAN", "program": "dft", "known_error": "In our tests of HSE06 on 19 crystals without moments, the electronic permittivity was typically 2% from the measured one, and at worst 35% too low."}, "notes": ["The indices and the reflectance, at normal incidence, hold well below the gap and above the vibrations, and the polarisability is by Clausius and Mossotti's relation. A single permittivity is a mean over directions, and the single index and the reflectance follow from the mean electronic permittivity. The principal indices are listed lowest first, and the birefringence is their spread.", "Tensors have x along a and y in the plane of a and b, and a Born tensor is that of the atom at its site's listed position, with a row for each direction of the field. An element's sites are numbered in the structure's order.", "The structure's stability wasn't tested in HSE06.", "The remaining notes are on the crystal's structure and ground state.", "The gap of a halide in r²SCAN is typically 25 to 35% too narrow, by our tests."], "structure": {"cell": {"a": 12.08, "c": 11.095}, "sites": [["Sc", "6a", 0, 0, 0.25], ["Zr", "18e", 0.4308, 0, 0.25], ["F", "18e", 0.7088, 0, 0.25], ["F", "36f", 0.0547, 0.4783, 0.6235], ["F", "36f", 0.077, 0.1584, 0.1448]], "relaxed_in": "r²SCAN", "starting_structure": "a guess, made by putting other elements into another crystal's structure, and relaxing or resizing it with learned potentials"}, "values": {"electronic_permittivity": 2.52, "refractive_index": 1.59, "principal_refractive_indices": [1.586, 1.586, 1.587], "birefringence": 0.001, "reflectance_below_the_gap": 0.051, "electronic_polarisability_Å3_per_formula_unit": 18.7, "electronic_permittivity_tensor": [[2.52, 0, 0], [0, 2.52, 0], [0, 0, 2.52]], "born_charges_e": [{"site": "Sc", "mean": 3.91, "tensor": [[4.03, 0, 0], [0, 4.03, 0], [0, 0, 3.67]]}, {"site": "Zr", "mean": 5.27, "tensor": [[5.29, 0, 0], [0, 5.17, -0.23], [0, -0.11, 5.36]]}, {"site": "F1", "mean": -1.34, "tensor": [[-0.7, 0, 0], [0, -1.13, -0.85], [0, -0.84, -2.19]]}, {"site": "F2", "mean": -1.33, "tensor": [[-1.45, 0.8, 0.59], [0.77, -1.39, -0.52], [0.58, -0.53, -1.14]]}, {"site": "F3", "mean": -1.29, "tensor": [[-0.83, -0.31, 0.14], [-0.3, -1.99, 0.71], [0.13, 0.68, -1.05]]}]}, "ground_state": {"method": "r²SCAN", "program": "dft", "energy_above_hull_meV_per_atom": 0, "magnetic_order": "none"}, "run_times": {"this_property": ["HSE06 single point (38 atoms, 2×2×2 k-mesh): 26 s on 16 vCPUs (Intel Xeon).", "HSE06 DFPT permittivity and Born charges with their ground state (38 atoms, 2×2×2 k-mesh, further k-points of its own for the field's response): 1.9 min on 16 vCPUs (Intel Xeon).", "Together these used 37 vCPU-minutes."]}}